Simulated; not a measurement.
{"formula": "CrOF", "space_group": "P2_1/c", "property": "relaxed structure and formation energy", "method": {"name": "r²SCAN+U (U = 1 eV on Cr)", "program": "dft", "known_error": "On oxides and halides with a U in our tests, it missed measured formation enthalpies by 0.03 eV per atom and volumes by 1% on average. Its competing phases and elements may have used any of our builds. Put on one zero, their energies agreed within 0.13 meV per atom in nine of ten, but about one magnetic run in fifty ended in another state."}, "notes": ["A learned potential took the relaxation's first steps, and DFT finished it. No distortion of lower symmetry was looked for, except any that an order of spins or orbitals brings, so the crystal may be unstable against one.", "The hull is built from a list of measured and predicted phases of these elements, in the same method. Most of those were relaxed by a learned potential and then loosely by DFT, which in a few left the potential's cell as it was.", "The energies of the metals with a U, and of O₂, F₂ and Cl₂, each have a shift that is fitted to measured formation enthalpies.", "In our tests on fluorides of Cr and Co, the method favoured the metal's higher valence by about 0.2 eV per metal atom, which bears on the energy above the hull.", "The formation energy is relative to Cr's fitted energy, O₂'s fitted energy and F₂'s fitted energy.", "The relaxed crystal is itself among the listed phases, one from the Materials Project.", "In our tests on oxides, the gap in r²SCAN with a U missed measured ones by 0.5 eV on average, and was about as often too wide as too narrow.", "r²SCAN+U can choose the wrong magnetic order, or give one to a crystal that really has none."], "structure": {"cell": {"a": 5.02, "b": 4.498, "c": 5.529, "beta": 91.33}, "sites": [["Cr", "4e", 0.2259, 0.0157, 0.3535], ["O", "4e", 0.0826, 0.2238, 0.6172], ["F", "4e", 0.4199, 0.7439, 0.1125]], "relaxed_in": "r²SCAN+U (U = 1 eV on Cr)", "before_relaxation": {"source": "a calculated one from the Materials Project", "space_group": "P2_1/c", "cell": {"a": 5.123, "b": 4.601, "c": 5.626, "beta": 91.47}, "sites": [["Cr", "4e", 0.2255, 0.016, 0.351], ["O", "4e", 0.0806, 0.2239, 0.6146], ["F", "4e", 0.4208, 0.7411, 0.1125]]}}, "values": {"formation_energy_eV_per_atom": -2.603, "energy_above_hull_meV_per_atom": 69, "band_gap_eV": 2.44, "gap_is_direct": false, "least_direct_gap_eV": 2.49, "density_g_per_cm3": 4.63, "volume_Å3_per_atom": 10.4, "magnetic_order": "antiferromagnetic", "kind_of_order_is_decided_in_this_method": true, "net_moment_μB_per_formula_unit": 0.0, "dimensions_of_bonding": 3, "is_polar": false, "nearest_neighbours_Å": {"Cr–O": 1.89, "Cr–F": 2.06}, "neighbours": {"Cr": "3 O (2 at 1.89 and 1 at 1.90 Å) and 3 F (1 at 2.06 and 2 at 2.07 Å) [CrO₃F₃ octahedron, angles 80 to 97°]", "O": "3 Cr (2 at 1.89 and 1 at 1.90 Å)", "F": "3 Cr (1 at 2.06 and 2 at 2.07 Å)"}, "shortest_distances_of_other_pairs_Å": {"Cr–Cr": 2.82}, "lowest_mixture_of_other_formulas": [{"formula": "Cr2O3", "space_group": "R-3c", "share_of_atoms": 0.556, "formation_energy_eV_per_atom": -2.375, "structure_is_from": "the Materials Project"}, {"formula": "CrF3", "space_group": "R-3c", "share_of_atoms": 0.444, "formation_energy_eV_per_atom": -3.044, "structure_is_from": "the Materials Project"}], "energy_above_that_mixture_meV_per_atom": 69}, "notes_on_the_results": {"notes": ["Through its 3 O and 3 F, Cr shares edges with 2 Cr, and corners with 8 Cr (Cr–O/F–Cr 124 to 134°).", "Another structure of this formula, one from the Materials Project in space group Pmmn, lies 34 meV per atom below the crystal. That structure has a formation energy of −2.637 eV per atom and 11.1 Å³ per atom, and is listed with 6 atoms in its primitive cell. On its own mesh of k-points, that structure's gap is 2.4 eV in r²SCAN+U (a full calculation may find another magnetic order, and a gap that differs by about 1 eV).", "Occupations of the d shells' natural orbitals, out of 1 for each spin, with U = 1 eV on Cr: Cr, majority 0.98 × 2, 0.97, 0.29, 0.28 and minority 0.22 × 2, 0.11, 0.10, 0.08.", "The band gap is indirect, from a point near k = (0.33, 0, −0.42) to a point near k = (0.32, 0, −0.14). The least direct gap lies at a point near k = (0.36, 0, −0.19). Here k is in the reciprocal axes of the conventional cell."]}, "run_times": {"relaxation_and_ground_state": ["The learned potential PET-OMat, first guess at the structure, which DFT may not use (12 atoms): 13 s on 4 vCPUs (AMD EPYC).", "r²SCAN+U single point, 14 runs: from 4 s (12 atoms, 72 k-points, light settings) to 16 s (12 atoms, 72 k-points, spin-polarised) on 4 vCPUs (AMD EPYC), summing to 1.7 min.", "r²SCAN+U single point, 7 runs (spin-polarised): from 7 s (24 atoms, 40 k-points, light settings) to 17 s (12 atoms, 320 k-points) on 16 vCPUs (AMD EPYC), summing to 81 s.", "r²SCAN+U relaxation, 3 runs (spin-polarised): from 9 s (12 atoms, 72 k-points, 6 steps) to 12 s (24 atoms, 40 k-points, 5 steps) on 16 vCPUs (AMD EPYC), summing to 32 s.", "r²SCAN+U single point with band energies, 3 runs (12 atoms, 320 k-points, spin-polarised): from 15 s (bands at 10 k-points) to 23 s (bands at 120 k-points) on 16 vCPUs (AMD EPYC), summing to 57 s.", "Together these used 53 vCPU-minutes."]}}